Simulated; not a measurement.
{"series": "Core levels after adsorption of Hf(NEtMe)4 on hydroxylated crystalline oxides", "what_changes": "the oxide", "about": "These values are gathered from the members' own records, and the series may have further members that aren't given here. A pair of members is compared in the methods that have both. The methods disagree on it if two put it in opposite orders, each by more than any stated margin, and it's otherwise too close to tell if one is within that margin. Signs are counted likewise. A percentage is null where the mean size is within the margin. Agreement between methods doesn't show that they're right.", "quantities": [{"quantity": "Hf 4f7/2 binding energy from the clean face's vacuum level, in eV", "methods_and_checks": ["Plane-wave PAW DFT in VASP 6.6.1, as the difference of total energies with and without a core hole, corrected on a surface for the hole's periodic images. Each functional takes the same structure, which r²SCAN+rVV10 in our DFT code relaxed, mostly from a learned potential's proposal. Each element's binding energies are tied to one measured line, so the functionals' agreement on their size shows little, and it's their changes between members that test them. The runs have a frozen core, and on our test molecules r²SCAN's 2p shifts of Al, Si, P and S were on average 6 to 7% larger than all-electron PySCF's, by up to 0.6 eV, and some metals' were off by as large a share or more. A small shift whose initial- and final-state parts nearly cancel can be off by a larger one. A member with unlike atoms of an element gives the sort that its note names. Unless the quantity names an element, that atom can be of another element from one member to the next, as the one that binds comes first. Outside metals each face has its own zero, its vacuum level, so a change of binding energy between faces includes that of their potentials, and spectra wouldn't show it as it stands. Members can differ in their site and coverage, and their own records have the known errors."], "members": [{"member": "hydroxylated α-Al₂O₃(0001), with 15.3 bridging OH per nm²", "note": "4f7/2 of Hf in Hf(NEtMe)4, bonded to 4 N, and to O of the surface; its sort is unchecked against measurements", "r²SCAN": 19.73, "HSE06": 19.74, "PBEsol": 19.43}, {"member": "α-cristobalite SiO₂(101) with 4.9 single silanols per nm²", "note": "4f7/2 of Hf in Hf(NEtMe)4 (which has no bond to the surface), bonded to 4 N; its own record has a doubt; its sort is unchecked against measurements", "r²SCAN": 20.37, "HSE06": 20.36, "PBEsol": 20.06}, {"member": "hydroxylated monoclinic ZrO₂(-111), with 4.5 bridging OH per nm²", "note": "4f7/2 of Hf in Hf(NEtMe)4, bonded to 4 N, and to 2 O of the surface; its own record has a doubt; its sort is unchecked against measurements", "r²SCAN": 20.26, "HSE06": 20.27, "PBEsol": 19.95}, {"member": "hydroxylated monoclinic HfO₂(-111), with 2.3 terminal OH and 2.3 bridging OH per nm²", "note": "4f7/2 of Hf in Hf(NEtMe)4, bonded to 4 N and C, and to 2 O of the surface; its sort is unchecked against measurements", "r²SCAN": 20.92, "HSE06": 20.93, "PBEsol": 20.56}], "agreement": {"margin": 0.1, "all methods": {"on_each_member's_sign": {"agree": 4, "disagree": 0}, "on_each_pair's_order": {"agree": 5, "disagree": 0, "too_close_to_tell": 1}}, "HSE06 against r²SCAN": {"on_each_member's_sign": {"agree": 4, "disagree": 0}, "on_each_pair's_order": {"agree": 5, "disagree": 0, "too_close_to_tell": 1}, "mean_difference": 0.005, "mean_absolute_difference_as_percent_of_the_mean_size": 0.0, "mean_absolute_difference_in_changes_between_members_as_percent_of_their_mean_size": 1.6}, "PBEsol against r²SCAN": {"on_each_member's_sign": {"agree": 4, "disagree": 0}, "on_each_pair's_order": {"agree": 6, "disagree": 0}, "mean_difference": -0.32, "mean_absolute_difference_as_percent_of_the_mean_size": 1.6, "mean_absolute_difference_in_changes_between_members_as_percent_of_their_mean_size": 4.9}}}, {"quantity": "shift from free Hf(NEtMe)4's Hf bonded to 4 N, in eV", "methods_and_checks": ["Plane-wave PAW DFT in VASP 6.6.1, as the difference of total energies with and without a core hole, corrected on a surface for the hole's periodic images. Each functional takes the same structure, which r²SCAN+rVV10 in our DFT code relaxed, mostly from a learned potential's proposal. Each element's binding energies are tied to one measured line, so the functionals' agreement on their size shows little, and it's their changes between members that test them. The runs have a frozen core, and on our test molecules r²SCAN's 2p shifts of Al, Si, P and S were on average 6 to 7% larger than all-electron PySCF's, by up to 0.6 eV, and some metals' were off by as large a share or more. A small shift whose initial- and final-state parts nearly cancel can be off by a larger one. A member with unlike atoms of an element gives the sort that its note names. Unless the quantity names an element, that atom can be of another element from one member to the next, as the one that binds comes first. Outside metals each face has its own zero, its vacuum level, so a change of binding energy between faces includes that of their potentials, and spectra wouldn't show it as it stands. Members can differ in their site and coverage, and their own records have the known errors."], "members": [{"member": "hydroxylated α-Al₂O₃(0001), with 15.3 bridging OH per nm²", "note": "4f7/2 of Hf in Hf(NEtMe)4, bonded to 4 N, and to O of the surface; counted from free Hf(NEtMe)4's Hf bonded to 4 N; its sort is unchecked against measurements", "r²SCAN": -0.4, "HSE06": -0.38, "PBEsol": -0.43}, {"member": "α-cristobalite SiO₂(101) with 4.9 single silanols per nm²", "note": "4f7/2 of Hf in Hf(NEtMe)4 (which has no bond to the surface), bonded to 4 N; counted from free Hf(NEtMe)4's Hf bonded to 4 N; its own record has a doubt; its sort is unchecked against measurements", "r²SCAN": 0.23, "HSE06": 0.23, "PBEsol": 0.2}, {"member": "hydroxylated monoclinic ZrO₂(-111), with 4.5 bridging OH per nm²", "note": "4f7/2 of Hf in Hf(NEtMe)4, bonded to 4 N, and to 2 O of the surface; counted from free Hf(NEtMe)4's Hf bonded to 4 N; its own record has a doubt; its sort is unchecked against measurements", "r²SCAN": 0.13, "HSE06": 0.14, "PBEsol": 0.09}, {"member": "hydroxylated monoclinic HfO₂(-111), with 2.3 terminal OH and 2.3 bridging OH per nm²", "note": "4f7/2 of Hf in Hf(NEtMe)4, bonded to 4 N and C, and to 2 O of the surface; counted from free Hf(NEtMe)4's Hf bonded to 4 N; its sort is unchecked against measurements", "r²SCAN": 0.78, "PBEsol": 0.7}]}, {"quantity": "N 1s binding energy from the clean face's vacuum level, in eV", "methods_and_checks": ["Plane-wave PAW DFT in VASP 6.6.1, as the difference of total energies with and without a core hole, corrected on a surface for the hole's periodic images. Each functional takes the same structure, which r²SCAN+rVV10 in our DFT code relaxed, mostly from a learned potential's proposal. Each element's binding energies are tied to one measured line, so the functionals' agreement on their size shows little, and it's their changes between members that test them. The runs have a frozen core, and on our test molecules r²SCAN's 2p shifts of Al, Si, P and S were on average 6 to 7% larger than all-electron PySCF's, by up to 0.6 eV, and some metals' were off by as large a share or more. A small shift whose initial- and final-state parts nearly cancel can be off by a larger one. A member with unlike atoms of an element gives the sort that its note names. Unless the quantity names an element, that atom can be of another element from one member to the next, as the one that binds comes first. Outside metals each face has its own zero, its vacuum level, so a change of binding energy between faces includes that of their potentials, and spectra wouldn't show it as it stands. Members can differ in their site and coverage, and their own records have the known errors."], "members": [{"member": "hydroxylated α-Al₂O₃(0001), with 15.3 bridging OH per nm²", "note": "1s of N in Hf(NEtMe)4, bonded to 2 C and Hf; the mean of 1 at 401.39 and 3 at 401.82 in r²SCAN; its sort is unchecked against measurements", "r²SCAN": 401.71, "HSE06": 401.74, "PBEsol": 401.9}, {"member": "α-cristobalite SiO₂(101) with 4.9 single silanols per nm²", "note": "1s of N in Hf(NEtMe)4 (which has no bond to the surface), bonded to 2 C and Hf; its own record has a doubt; its sort is unchecked against measurements", "r²SCAN": 402.96, "HSE06": 403.0, "PBEsol": 403.11}, {"member": "hydroxylated monoclinic ZrO₂(-111), with 4.5 bridging OH per nm²", "note": "1s of N in Hf(NEtMe)4, bonded to 2 C and Hf, and to Zr of the surface; its own record has a doubt; its sort is unchecked against measurements", "r²SCAN": 402.15, "HSE06": 402.23, "PBEsol": 402.34}, {"member": "hydroxylated monoclinic HfO₂(-111), with 2.3 terminal OH and 2.3 bridging OH per nm²", "note": "1s of N in Hf(NEtMe)4, bonded to 2 C and Hf, and to Hf of the surface; its sort is unchecked against measurements", "r²SCAN": 402.59, "HSE06": 402.69, "PBEsol": 402.77}], "agreement": {"margin": 0.1, "all methods": {"on_each_member's_sign": {"agree": 4, "disagree": 0}, "on_each_pair's_order": {"agree": 6, "disagree": 0}}, "HSE06 against r²SCAN": {"on_each_member's_sign": {"agree": 4, "disagree": 0}, "on_each_pair's_order": {"agree": 6, "disagree": 0}, "mean_difference": 0.0625, "mean_absolute_difference_as_percent_of_the_mean_size": 0.0, "mean_absolute_difference_in_changes_between_members_as_percent_of_their_mean_size": 6.0}, "PBEsol against r²SCAN": {"on_each_member's_sign": {"agree": 4, "disagree": 0}, "on_each_pair's_order": {"agree": 6, "disagree": 0}, "mean_difference": 0.178, "mean_absolute_difference_as_percent_of_the_mean_size": 0.0, "mean_absolute_difference_in_changes_between_members_as_percent_of_their_mean_size": 3.1}}}, {"quantity": "shift from free Hf(NEtMe)4's N bonded to 2 C and Hf, in eV", "methods_and_checks": ["Plane-wave PAW DFT in VASP 6.6.1, as the difference of total energies with and without a core hole, corrected on a surface for the hole's periodic images. Each functional takes the same structure, which r²SCAN+rVV10 in our DFT code relaxed, mostly from a learned potential's proposal. Each element's binding energies are tied to one measured line, so the functionals' agreement on their size shows little, and it's their changes between members that test them. The runs have a frozen core, and on our test molecules r²SCAN's 2p shifts of Al, Si, P and S were on average 6 to 7% larger than all-electron PySCF's, by up to 0.6 eV, and some metals' were off by as large a share or more. A small shift whose initial- and final-state parts nearly cancel can be off by a larger one. A member with unlike atoms of an element gives the sort that its note names. Unless the quantity names an element, that atom can be of another element from one member to the next, as the one that binds comes first. Outside metals each face has its own zero, its vacuum level, so a change of binding energy between faces includes that of their potentials, and spectra wouldn't show it as it stands. Members can differ in their site and coverage, and their own records have the known errors."], "members": [{"member": "hydroxylated α-Al₂O₃(0001), with 15.3 bridging OH per nm²", "note": "1s of N in Hf(NEtMe)4, bonded to 2 C and Hf; the mean of 1 at -1.32 and 3 at -0.94 in r²SCAN; counted from free Hf(NEtMe)4's N bonded to 2 C and Hf; its sort is unchecked against measurements", "r²SCAN": -1.04, "HSE06": -1.07, "PBEsol": -1.03}, {"member": "α-cristobalite SiO₂(101) with 4.9 single silanols per nm²", "note": "1s of N in Hf(NEtMe)4 (which has no bond to the surface), bonded to 2 C and Hf; counted from free Hf(NEtMe)4's N bonded to 2 C and Hf; its own record has a doubt; its sort is unchecked against measurements", "r²SCAN": 0.21, "HSE06": 0.18, "PBEsol": 0.18}, {"member": "hydroxylated monoclinic ZrO₂(-111), with 4.5 bridging OH per nm²", "note": "1s of N in Hf(NEtMe)4, bonded to 2 C and Hf, and to Zr of the surface; counted from free Hf(NEtMe)4's N bonded to 2 C and Hf; its own record has a doubt; its sort is unchecked against measurements", "r²SCAN": -0.62, "HSE06": -0.6, "PBEsol": -0.61}, {"member": "hydroxylated monoclinic HfO₂(-111), with 2.3 terminal OH and 2.3 bridging OH per nm²", "note": "1s of N in Hf(NEtMe)4, bonded to 2 C and Hf, and to Hf of the surface; counted from free Hf(NEtMe)4's N bonded to 2 C and Hf; its sort is unchecked against measurements", "r²SCAN": -0.15, "HSE06": -0.11, "PBEsol": -0.16}], "agreement": {"margin": 0.1, "all methods": {"on_each_member's_sign": {"agree": 4, "disagree": 0}, "on_each_pair's_order": {"agree": 6, "disagree": 0}}, "HSE06 against r²SCAN": {"on_each_member's_sign": {"agree": 4, "disagree": 0}, "on_each_pair's_order": {"agree": 6, "disagree": 0}, "mean_difference": 0.0, "mean_absolute_difference_as_percent_of_the_mean_size": 5.9, "mean_absolute_difference_in_changes_between_members_as_percent_of_their_mean_size": 6.2}, "PBEsol against r²SCAN": {"on_each_member's_sign": {"agree": 4, "disagree": 0}, "on_each_pair's_order": {"agree": 6, "disagree": 0}, "mean_difference": -0.005, "mean_absolute_difference_as_percent_of_the_mean_size": 3.0, "mean_absolute_difference_in_changes_between_members_as_percent_of_their_mean_size": 3.3}}}, {"quantity": "C 1s binding energy from the clean face's vacuum level, in eV", "methods_and_checks": ["Plane-wave PAW DFT in VASP 6.6.1, as the difference of total energies with and without a core hole, corrected on a surface for the hole's periodic images. Each functional takes the same structure, which r²SCAN+rVV10 in our DFT code relaxed, mostly from a learned potential's proposal. Each element's binding energies are tied to one measured line, so the functionals' agreement on their size shows little, and it's their changes between members that test them. The runs have a frozen core, and on our test molecules r²SCAN's 2p shifts of Al, Si, P and S were on average 6 to 7% larger than all-electron PySCF's, by up to 0.6 eV, and some metals' were off by as large a share or more. A small shift whose initial- and final-state parts nearly cancel can be off by a larger one. A member with unlike atoms of an element gives the sort that its note names. Unless the quantity names an element, that atom can be of another element from one member to the next, as the one that binds comes first. Outside metals each face has its own zero, its vacuum level, so a change of binding energy between faces includes that of their potentials, and spectra wouldn't show it as it stands. Members can differ in their site and coverage, and their own records have the known errors."], "members": [{"member": "hydroxylated α-Al₂O₃(0001), with 15.3 bridging OH per nm²", "note": "1s of C in Hf(NEtMe)4, bonded to 3 H and N; its sort is unchecked against measurements", "r²SCAN": 289.56, "HSE06": 289.57, "PBEsol": 289.53}, {"member": "α-cristobalite SiO₂(101) with 4.9 single silanols per nm²", "note": "1s of C in Hf(NEtMe)4 (which has no bond to the surface), bonded to 3 H and N; its own record has a doubt; its sort is unchecked against measurements", "r²SCAN": 290.82, "HSE06": 290.84, "PBEsol": 290.77}, {"member": "hydroxylated monoclinic ZrO₂(-111), with 4.5 bridging OH per nm²", "note": "1s of C in Hf(NEtMe)4, bonded to 3 H and N; its own record has a doubt; its sort is unchecked against measurements", "r²SCAN": 289.58, "HSE06": 289.6, "PBEsol": 289.56}, {"member": "hydroxylated monoclinic HfO₂(-111), with 2.3 terminal OH and 2.3 bridging OH per nm²", "note": "1s of C in Hf(NEtMe)4, bonded to 3 H, N and Hf; its sort is unchecked against measurements", "r²SCAN": 289.99, "HSE06": 290.02, "PBEsol": 289.94}], "agreement": {"margin": 0.1, "all methods": {"on_each_member's_sign": {"agree": 4, "disagree": 0}, "on_each_pair's_order": {"agree": 5, "disagree": 0, "too_close_to_tell": 1}}, "HSE06 against r²SCAN": {"on_each_member's_sign": {"agree": 4, "disagree": 0}, "on_each_pair's_order": {"agree": 5, "disagree": 0, "too_close_to_tell": 1}, "mean_difference": 0.02, "mean_absolute_difference_as_percent_of_the_mean_size": 0.0, "mean_absolute_difference_in_changes_between_members_as_percent_of_their_mean_size": 1.4}, "PBEsol against r²SCAN": {"on_each_member's_sign": {"agree": 4, "disagree": 0}, "on_each_pair's_order": {"agree": 5, "disagree": 0, "too_close_to_tell": 1}, "mean_difference": -0.0375, "mean_absolute_difference_as_percent_of_the_mean_size": 0.0, "mean_absolute_difference_in_changes_between_members_as_percent_of_their_mean_size": 2.6}}}, {"quantity": "shift from free Hf(NEtMe)4's C bonded to 3 H and N, in eV", "methods_and_checks": ["Plane-wave PAW DFT in VASP 6.6.1, as the difference of total energies with and without a core hole, corrected on a surface for the hole's periodic images. Each functional takes the same structure, which r²SCAN+rVV10 in our DFT code relaxed, mostly from a learned potential's proposal. Each element's binding energies are tied to one measured line, so the functionals' agreement on their size shows little, and it's their changes between members that test them. The runs have a frozen core, and on our test molecules r²SCAN's 2p shifts of Al, Si, P and S were on average 6 to 7% larger than all-electron PySCF's, by up to 0.6 eV, and some metals' were off by as large a share or more. A small shift whose initial- and final-state parts nearly cancel can be off by a larger one. A member with unlike atoms of an element gives the sort that its note names. Unless the quantity names an element, that atom can be of another element from one member to the next, as the one that binds comes first. Outside metals each face has its own zero, its vacuum level, so a change of binding energy between faces includes that of their potentials, and spectra wouldn't show it as it stands. Members can differ in their site and coverage, and their own records have the known errors."], "members": [{"member": "hydroxylated α-Al₂O₃(0001), with 15.3 bridging OH per nm²", "note": "1s of C in Hf(NEtMe)4, bonded to 3 H and N; counted from free Hf(NEtMe)4's C bonded to 3 H and N (the mean of 4 such atoms, at 290.79 eV in r²SCAN, which lie from 290.73 to 290.92); its sort is unchecked against measurements", "r²SCAN": -1.22, "HSE06": -1.24, "PBEsol": -1.23}, {"member": "α-cristobalite SiO₂(101) with 4.9 single silanols per nm²", "note": "1s of C in Hf(NEtMe)4 (which has no bond to the surface), bonded to 3 H and N; counted from free Hf(NEtMe)4's C bonded to 3 H and N (the mean of 4 such atoms, at 290.79 eV in r²SCAN, which lie from 290.73 to 290.92); its own record has a doubt; its sort is unchecked against measurements", "r²SCAN": 0.03, "HSE06": 0.02, "PBEsol": 0.01}, {"member": "hydroxylated monoclinic ZrO₂(-111), with 4.5 bridging OH per nm²", "note": "1s of C in Hf(NEtMe)4, bonded to 3 H and N; counted from free Hf(NEtMe)4's C bonded to 3 H and N (the mean of 4 such atoms, at 290.79 eV in r²SCAN, which lie from 290.73 to 290.92); its own record has a doubt; its sort is unchecked against measurements", "r²SCAN": -1.21, "HSE06": -1.21, "PBEsol": -1.2}, {"member": "hydroxylated monoclinic HfO₂(-111), with 2.3 terminal OH and 2.3 bridging OH per nm²", "note": "1s of C in Hf(NEtMe)4, bonded to 3 H, N and Hf; counted from free Hf(NEtMe)4's C bonded to 3 H and N (the mean of 4 such atoms, at 290.79 eV in r²SCAN, which lie from 290.73 to 290.92); its sort is unchecked against measurements", "PBEsol": -0.82}]}, {"quantity": "shift from free Hf(NEtMe)4's C bonded to 2 H, N and C, in eV", "methods_and_checks": ["Plane-wave PAW DFT in VASP 6.6.1, as the difference of total energies with and without a core hole, corrected on a surface for the hole's periodic images. Each functional takes the same structure, which r²SCAN+rVV10 in our DFT code relaxed, mostly from a learned potential's proposal. Each element's binding energies are tied to one measured line, so the functionals' agreement on their size shows little, and it's their changes between members that test them. The runs have a frozen core, and on our test molecules r²SCAN's 2p shifts of Al, Si, P and S were on average 6 to 7% larger than all-electron PySCF's, by up to 0.6 eV, and some metals' were off by as large a share or more. A small shift whose initial- and final-state parts nearly cancel can be off by a larger one. A member with unlike atoms of an element gives the sort that its note names. Unless the quantity names an element, that atom can be of another element from one member to the next, as the one that binds comes first. Outside metals each face has its own zero, its vacuum level, so a change of binding energy between faces includes that of their potentials, and spectra wouldn't show it as it stands. Members can differ in their site and coverage, and their own records have the known errors."], "members": [{"member": "hydroxylated α-Al₂O₃(0001), with 15.3 bridging OH per nm²", "note": "1s of C in Hf(NEtMe)4, bonded to 2 H, N and C; counted from free Hf(NEtMe)4's C bonded to 2 H, N and C; its sort is unchecked against measurements", "r²SCAN": -1.09, "HSE06": -1.1, "PBEsol": -1.1}, {"member": "α-cristobalite SiO₂(101) with 4.9 single silanols per nm²", "note": "1s of C in Hf(NEtMe)4 (which has no bond to the surface), bonded to 2 H, N and C; counted from free Hf(NEtMe)4's C bonded to 2 H, N and C; its own record has a doubt; its sort is unchecked against measurements", "r²SCAN": 0.09, "HSE06": 0.09, "PBEsol": 0.06}, {"member": "hydroxylated monoclinic ZrO₂(-111), with 4.5 bridging OH per nm²", "note": "1s of C in Hf(NEtMe)4, bonded to 2 H, N and C; counted from free Hf(NEtMe)4's C bonded to 2 H, N and C; its own record has a doubt; its sort is unchecked against measurements", "r²SCAN": -1.17, "HSE06": -1.17, "PBEsol": -1.15}, {"member": "hydroxylated monoclinic HfO₂(-111), with 2.3 terminal OH and 2.3 bridging OH per nm²", "note": "1s of C in Hf(NEtMe)4, bonded to 2 H, N and C; counted from free Hf(NEtMe)4's C bonded to 2 H, N and C; its sort is unchecked against measurements", "r²SCAN": -0.59, "HSE06": -0.6, "PBEsol": -0.58}], "agreement": {"margin": 0.1, "all methods": {"on_each_member's_sign": {"agree": 3, "disagree": 0, "too_close_to_tell": 1}, "on_each_pair's_order": {"agree": 5, "disagree": 0, "too_close_to_tell": 1}}, "HSE06 against r²SCAN": {"on_each_member's_sign": {"agree": 3, "disagree": 0, "too_close_to_tell": 1}, "on_each_pair's_order": {"agree": 5, "disagree": 0, "too_close_to_tell": 1}, "mean_difference": -0.005, "mean_absolute_difference_as_percent_of_the_mean_size": 0.7, "mean_absolute_difference_in_changes_between_members_as_percent_of_their_mean_size": 0.9}, "PBEsol against r²SCAN": {"on_each_member's_sign": {"agree": 3, "disagree": 0, "too_close_to_tell": 1}, "on_each_pair's_order": {"agree": 5, "disagree": 0, "too_close_to_tell": 1}, "mean_difference": -0.0025, "mean_absolute_difference_as_percent_of_the_mean_size": 2.4, "mean_absolute_difference_in_changes_between_members_as_percent_of_their_mean_size": 4.0}}}, {"quantity": "shift from free Hf(NEtMe)4's C bonded to 3 H and C, in eV", "methods_and_checks": ["Plane-wave PAW DFT in VASP 6.6.1, as the difference of total energies with and without a core hole, corrected on a surface for the hole's periodic images. Each functional takes the same structure, which r²SCAN+rVV10 in our DFT code relaxed, mostly from a learned potential's proposal. Each element's binding energies are tied to one measured line, so the functionals' agreement on their size shows little, and it's their changes between members that test them. The runs have a frozen core, and on our test molecules r²SCAN's 2p shifts of Al, Si, P and S were on average 6 to 7% larger than all-electron PySCF's, by up to 0.6 eV, and some metals' were off by as large a share or more. A small shift whose initial- and final-state parts nearly cancel can be off by a larger one. A member with unlike atoms of an element gives the sort that its note names. Unless the quantity names an element, that atom can be of another element from one member to the next, as the one that binds comes first. Outside metals each face has its own zero, its vacuum level, so a change of binding energy between faces includes that of their potentials, and spectra wouldn't show it as it stands. Members can differ in their site and coverage, and their own records have the known errors."], "members": [{"member": "hydroxylated α-Al₂O₃(0001), with 15.3 bridging OH per nm²", "note": "1s of C in Hf(NEtMe)4, bonded to 3 H and C; counted from free Hf(NEtMe)4's C bonded to 3 H and C; its sort is unchecked against measurements", "r²SCAN": -1.14, "HSE06": -1.15, "PBEsol": -1.13}, {"member": "α-cristobalite SiO₂(101) with 4.9 single silanols per nm²", "note": "1s of C in Hf(NEtMe)4 (which has no bond to the surface), bonded to 3 H and C; the mean of 3 at -0.22 and 1 at 0.31 in r²SCAN; counted from free Hf(NEtMe)4's C bonded to 3 H and C; its own record has a doubt; its sort is unchecked against measurements", "r²SCAN": -0.09, "HSE06": -0.09, "PBEsol": -0.15}, {"member": "hydroxylated monoclinic ZrO₂(-111), with 4.5 bridging OH per nm²", "note": "1s of C in Hf(NEtMe)4, bonded to 3 H and C; counted from free Hf(NEtMe)4's C bonded to 3 H and C; its own record has a doubt; its sort is unchecked against measurements", "r²SCAN": -0.73, "HSE06": -0.73, "PBEsol": -0.69}, {"member": "hydroxylated monoclinic HfO₂(-111), with 2.3 terminal OH and 2.3 bridging OH per nm²", "note": "1s of C in Hf(NEtMe)4, bonded to 3 H and C; counted from free Hf(NEtMe)4's C bonded to 3 H and C; its sort is unchecked against measurements", "r²SCAN": -0.47, "HSE06": -0.46, "PBEsol": -0.49}], "agreement": {"margin": 0.1, "all methods": {"on_each_member's_sign": {"agree": 3, "disagree": 0, "too_close_to_tell": 1}, "on_each_pair's_order": {"agree": 6, "disagree": 0}}, "HSE06 against r²SCAN": {"on_each_member's_sign": {"agree": 3, "disagree": 0, "too_close_to_tell": 1}, "on_each_pair's_order": {"agree": 6, "disagree": 0}, "mean_difference": 0.0, "mean_absolute_difference_in_changes_between_members_as_percent_of_their_mean_size": 1.8}, "PBEsol against r²SCAN": {"on_each_member's_sign": {"agree": 3, "disagree": 0, "too_close_to_tell": 1}, "on_each_pair's_order": {"agree": 6, "disagree": 0}, "mean_difference": -0.0075, "mean_absolute_difference_as_percent_of_the_mean_size": 5.3, "mean_absolute_difference_in_changes_between_members_as_percent_of_their_mean_size": 9.7}}}, {"quantity": "shift from the substrate's own line, of a surface atom that the species has changed, in eV", "methods_and_checks": ["Plane-wave PAW DFT in VASP 6.6.1, as the difference of total energies with and without a core hole, corrected on a surface for the hole's periodic images. Each functional takes the same structure, which r²SCAN+rVV10 in our DFT code relaxed, mostly from a learned potential's proposal. Each element's binding energies are tied to one measured line, so the functionals' agreement on their size shows little, and it's their changes between members that test them. The runs have a frozen core, and on our test molecules r²SCAN's 2p shifts of Al, Si, P and S were on average 6 to 7% larger than all-electron PySCF's, by up to 0.6 eV, and some metals' were off by as large a share or more. A small shift whose initial- and final-state parts nearly cancel can be off by a larger one. A member with unlike atoms of an element gives the sort that its note names. Unless the quantity names an element, that atom can be of another element from one member to the next, as the one that binds comes first. Outside metals each face has its own zero, its vacuum level, so a change of binding energy between faces includes that of their potentials, and spectra wouldn't show it as it stands. Members can differ in their site and coverage, and their own records have the known errors."], "members": [{"member": "hydroxylated α-Al₂O₃(0001), with 15.3 bridging OH per nm²", "note": "1s of surface O bonded to H and 2 Al, and to Hf of the species; its sort is unchecked against measurements", "r²SCAN": 1.41, "HSE06": 1.44, "PBEsol": 1.25}, {"member": "hydroxylated monoclinic ZrO₂(-111), with 4.5 bridging OH per nm²", "note": "3d5/2 of surface Zr bonded to 6 O, and to N of the species; its own record has a doubt; its sort is unchecked against measurements", "r²SCAN": -0.02, "HSE06": 0.02, "PBEsol": -0.02}, {"member": "hydroxylated monoclinic HfO₂(-111), with 2.3 terminal OH and 2.3 bridging OH per nm²", "note": "4f7/2 of surface Hf bonded to 6 O, and to N of the species; its sort is unchecked against measurements", "r²SCAN": -0.05, "HSE06": -0.03, "PBEsol": -0.07}], "agreement": {"margin": 0.1, "all methods": {"on_each_member's_sign": {"agree": 1, "disagree": 0, "too_close_to_tell": 2}, "on_each_pair's_order": {"agree": 2, "disagree": 0, "too_close_to_tell": 1}}, "HSE06 against r²SCAN": {"on_each_member's_sign": {"agree": 1, "disagree": 0, "too_close_to_tell": 2}, "on_each_pair's_order": {"agree": 2, "disagree": 0, "too_close_to_tell": 1}, "mean_difference": 0.03, "mean_absolute_difference_as_percent_of_the_mean_size": 6.1, "mean_absolute_difference_in_changes_between_members_as_percent_of_their_mean_size": 1.4}, "PBEsol against r²SCAN": {"on_each_member's_sign": {"agree": 1, "disagree": 0, "too_close_to_tell": 2}, "on_each_pair's_order": {"agree": 2, "disagree": 0, "too_close_to_tell": 1}, "mean_difference": -0.06, "mean_absolute_difference_as_percent_of_the_mean_size": 12.2, "mean_absolute_difference_in_changes_between_members_as_percent_of_their_mean_size": 11.0}}}]}